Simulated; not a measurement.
{"film": "Mo", "face": "Mo(110)", "precursor": "Mo(PhEt)2", "co_reactants": ["H2"], "abbreviations": {"PhEt": "ethylbenzene, C8H10"}, "about": "A calculated cycle of thermal atomic layer deposition (ALD), in growth on one face of the film itself, so it says nothing of nucleation on another material. Its values are calculated, and use a measurement only where they say so. The precursor and the process may never have been tried, and volatility wasn't calculated. * marks an adsorbed species, (g) a gas and (s) a solid. Formulas show which atoms are joined, and no multiple bonds.", "caveat": "In rev-vdW-DF2's tests of this slab with Cl, CO and an adatom, a finer k-mesh than the energies' moved an energy of adsorption by up to 0.03 eV (1.5%), a wider cell (where the site was the same) by 0.02 eV (0.8%), and more held layers by 0.02 eV (0.9%), where the percentages are of those energies' mean size. ", "series": ["Thermal ALD on Mo(110) with H2, in which the metal's precursor changes", "Thermal ALD on Mo(110) from Mo(PhEt)2, in which the co-reactant changes", "Thermal ALD from Mo(PhEt)2 and H2, in which the film or its face changes"], "conditions": "Mo(PhEt)2 at 10 Pa for 2 s, then H2 at 100 Pa for 10 s, each followed by 5 s in vacuum.", "method": {"slab": "The slab was cut from the crystal at rev-vdW-DF2's lattice (a = 3.149 Å), and is 6.7 Å thick, with its lowest 50% of atoms held.", "dft": "Plane-wave PAW DFT in our DFT code. Each adsorbed fragment and each step was calculated alone on a slab about 11 to 14 Å wide. Learned potentials proposed poses and paths, and rev-vdW-DF2 gave the structures and the adsorbates' harmonic vibrations. r²SCAN+rVV10, optB88-vdW and RPBE are single points on those. optB88-vdW is close kin to rev-vdW-DF2, so their agreement shows little. RPBE has no dispersion, and can leave a molecule unbound on those structures, which acts as a false barrier to its landing, so its kinetics means little for bulky precursors.", "network": "The steps were listed by rule: the loss of each ligand, the scissions of small fragments, chosen transfers of H and of ligands, and the ways to volatile products. A step outside that list may be faster. A metal complex or silane that any of our cycles doses is taken only in the pose in which it lands, even where a step makes it on the face. Some have a form that is lower by 0.2 to about 2 eV, so such a step can be far too slow. A larger ligand breaks down only by the one or two routes that a rough search with the learned potential PET-MAD found easiest, and takes H in one order. That choice matters: for one Ru precursor, adding other cycles' carbon fragments cut the growth 7 to 600 times, and the precursor's own deposition thousands of times.", "rates": "Harmonic transition-state theory, on the adsorbates' own modes less a saddle's lowest, with those under 50 cm⁻¹ raised to that, and ideal gases with their full entropy. There's no tunnelling, and equivalent paths count once. Diffusion and a molecule's landing in its adsorbed state are assumed to have no barrier. An atom joins or leaves a solid, with no barrier, as a bare adatom. On a flat face a lone one usually lies well above the solid, so the last ligand may leave more easily at a real step or island. A metal atom can also do so with one of the face's O, as at a kink, and in a further run with one halogen. Either can give etching, which may or may not be real. Where DFT's layers of a compound film's own elements, or of Al or Zn, gather into islands, atoms also pass straight between those and the solids, which can speed etching as well as growth, though a step's values are a lone adatom's. Other atoms first have to leave theirs.", "simulation": "Our own mean-field rate equations, with 15 sites a nm² and nothing fitted to measurements, ran from the clean face for up to 100 cycles. Residues can go on building up for thousands, so even a growth that isn't marked as still changing may later fall, or stop. By-products never return, one with a metal, Si or B but no C or H leaves no faster than its vapour pressure in that functional allows (where it isn't also a reactant, and the calculated solids and 100 Pa of O2 can make it up; RPBE's is often many powers of ten above the others', and can give false etching), and the face keeps its structure. In a cycle, residues stay on top and block the face, and a solid that their chemical potentials favour is only noted. The precursor was also run by itself, on the steps that all its cycles on this face share, and once more with its metal's carbides, nitrides, oxides and phosphides free to grow and one atomic layer of the film within reach. Any carbon of its own can also become graphite, with no barrier, in a third such run, and in no other. In those three its own O, and its N except on a nitride, are crowded as its other fragments are. No other solid has a surface of its own, so the model can miss the growth of an oxide that ends a real window. The cycles ended sooner only where they repeated exactly, or were very slow to integrate. Any others are marked as still changing if their deposit varied by over 5% plus 0.005 atoms a nm² in the last 30, unless they swing. A swing's mean can depend on the time steps. Bare foreign adatoms that are under 1e-20 a site name no solid, unless the face also holds islands of them, or bare carbon chains.", "crowding": "A fragment's binding weakens as in DFT's layers of it, or of one with the same two or more atoms other than H, and steeply beyond the densest, which a small cell can make too sharp for a large ligand. Any other, and NH3, is raised by the layer's spreading pressure times its van der Waals footprint, and if it's volatile by at most its binding. Any attraction in DFT's layers is left out, unless single atoms gather into islands. A gas with a calculated vapour pressure counts as volatile above 1e-4 Pa, a sharp switch that can itself start or stop the growth. Only this cycle's own layers lend their curves, so another cycle on this face may crowd the same fragment differently. A molecule that may lie on top of the layer takes almost no room, so one that evaporates slowly can pile up past a layer. A metal complex's saddle is raised as its reactants are, and any other by the mean of its two sides. There are no hydrogen bonds between unlike species, so NH3 and H2O are hindered too much. In 5678 of our rev-vdW-DF2 calculations of a fragment or a saddle in a layer of another, made after this rule was chosen, the mean rise was 0.52 eV, and 0.80 eV by this rule, whose mean error was 0.50 eV (77% of the rises' mean size). 40% of those layers were of O, CO, Cl or F, and 75% on pure metals. A full layer can jam, since a step's products need their whole size in it, which can give a false lack of growth. Growth can be very sensitive to those sizes: making one residue 7% smaller cut one cycle's a hundredfold, and giving fragments that differ only in H their own sizes, in place of one, moved some onsets by over 200 K, in several functionals alike. The model also assumes that H crowds only H, that bare metal atoms crowd only each other, that a co-reactant's own O, N, halogen, Si, B, Al or Zn species crowd only each other (but for O beside a halide or oxide precursor), and that all the rest crowd each other. In DFT's layers those groups do crowd each other. The assumption stands in for a real layer's defects and for reactions on top of it, so the groups' amounts can add up to more than a real face holds. One further run has a single group. Where a layer was calculated in two cells, and its lone fragment binds more strongly in the wider one than in the narrower, that gain is left out, as is any smaller repulsion."}, "checks_against_measurements": ["This model missed our pass mark against published processes (70% of each outcome right, and temperatures within 50 K, better than guessing their median and 75% in order). So did an earlier version, whose cases guided its changes. It ran at its own doses, on flat faces, and is fitted to no case, but wasn't built blind to any. Growth counted, self-limited or not, at any temperature that the paper tried, unless one foreign solid stayed favoured. The figures are rev-vdW-DF2's. Its new cases are too few for a pass. Of 6 processes that grew the metal, it grew it in 3, but all of those are just old cases with one more dose. In 6 that grew an oxide or a nitride, it grew no metal, but nothing else either. For 7 precursors, its temperatures of decomposition were a mean 219 K from the published ones (42% of the absolute temperature; +162 K with its sign), or 120 K (23%; +40 K) if their carbon can become graphite, against 85 K for guessing their median. Many of the published ones are only upper bounds, and one is disputed. On the old cases, which are no test of the changes, it grew the metal in 19 of the 24 that did (RPBE in 4, and rev-vdW-DF2 in 2 if every adsorbate crowds every other), and wrongly in 3 of the 11 that didn't. It was off by 78 K (16%; +58 K) in 18 lowest reported temperatures of growth, against 47 K for guessing, and by 267 K (50%; +255 K) in 8 of decomposition, or 126 K (24%; +37 K) with graphite, against 86 K. Temperatures outside 50 to 650 °C count as those ends, and without graphite 9 of the 15 precursors didn't decompose below 650 °C. Most of the processes that grew the metal burn the ligands of Ru, Rh or Ir, and none confirms the model's growth from a chloride, or of a silicide or an aluminide.", "Against the tabulated enthalpies of 26 whole reactions of 12 precursors (halides, carbonyls and RuO₄), for each molecule of precursor, the mean absolute error was 1.57 eV (47% of the mean size) in rev-vdW-DF2, 1.59 (47%) in r²SCAN+rVV10, 1.94 (57%) in optB88-vdW and 1.76 (52%) in RPBE. Every one was too far uphill in every method, so the methods' spread doesn't show this error. VASP repeated three of them in all but RPBE, and was a further 0.05 to 0.36 eV uphill (2% to 13% of the error). In rev-vdW-DF2, 93 differences between them of over 0.3 eV (5.1 on average) were 15% off, and 95% had the right sign. So rev-vdW-DF2 missed our pass mark (0.5 eV and 15%). For 3 that burn two precursors' ligands, the mean absolute error was 5.53 eV (8.9% of the mean size) in rev-vdW-DF2, 4.46 (7.1%) in r²SCAN+rVV10, 5.67 (9.1%) in optB88-vdW and 4.88 (7.8%) in RPBE. So rev-vdW-DF2 missed our pass mark (the same).", "Against 15 barriers of small molecules on Ru, Rh, Ir and NiAl, derived from measurements (three are those of functionals that match molecular beams, one of them RPBE), the mean absolute error was 0.41 eV (46% of the mean size) in rev-vdW-DF2, 0.50 (55%) in r²SCAN+rVV10, 0.35 (39%) in optB88-vdW and 0.16 (18%) in RPBE. On average rev-vdW-DF2 put the 7 from the gas 0.56 eV (77%) too low, the 5 splittings on the surface 0.29 eV (31%) too low and the 3 recombinations 0.28 eV (22%) too high. In rev-vdW-DF2, 29 differences between them of over 0.2 eV (0.87 on average) were 58% off, and 86% had the right sign. So rev-vdW-DF2 missed our pass mark (0.2 eV and 25%, with differences under 50% off and 85% right in sign). RPBE met it. Trends between faces are barely tested. No measured case had a halogen, a precursor or a large ligand, or was on Mo or a silicide.", "Against 9 binding energies of H, O and small molecules on Ru, Rh and Ir, derived from measurements, the mean absolute error was 0.33 eV (29% of the mean size) in rev-vdW-DF2, 0.49 (43%) in r²SCAN+rVV10, 0.33 (29%) in optB88-vdW and 0.29 (25%) in RPBE. In rev-vdW-DF2, all of them were too strong. RPBE's error is mostly that of NH₃ and two alkanes, which it binds too weakly or not at all. In rev-vdW-DF2, 7 differences between them of over 0.2 eV (0.61 on average) were 25% off, and 100% had the right sign. So rev-vdW-DF2 missed our pass mark (0.2 eV and 25%, with differences under 50% off and 85% right in sign). Trends between faces are barely tested. No measured case had a halogen, a precursor or a large ligand, or was on Mo or a compound."], "this_network": {"fragments": 52, "steps": {"with a saddle": 61, "with no saddle on their lowest proposed path": 1, "with an estimated top": 3}, "layers": 7}, "how_steps_are_given": "Each functional's list is the reaction energy and the barrier (electronic, in eV), and log10 of the rate constant per second at 200, 300 and 400 °C. All are for the bare face, and count from reactants that lie apart, so crowding changes them. A rate is the constant times each reactant's coverage, and a landing's is for one site at its dose's pressure. The bonds and the prefactor are rev-vdW-DF2's, and the prefactor goes with the electronic barrier at 300 °C. The lists of fastest steps rank only scissions, chosen transfers and desorption, and not additions or most other reverse steps, which may be faster.", "cycle": {"simulation": "rev-vdW-DF2's at 625 °C", "outcome": "self-limited growth, with solid MoC favoured", "its last cycle's balance for each Mo atom, to two figures, without traces but with side reactions, which an endless supply of gas can make huge": "Mo(PhEt)2(g) → Mo(s) + 0.3 PhEt(g) + 1.5 cyclo[C(CHCH2)CHCHCHCHCH](g) + 0.07 C2H4(g) + 0.76 C2H2(g) + 1.6 H2(g)", "route": "One closed route along that cycle's net flows, for one unit of Mo. Others run beside it, so its net reaction needn't be the balance. On balance this route takes up no H2.", "net": {"reaction": "Mo(PhEt)2(g) → Mo(s) + 2 cyclo[C(CHCH2)CHCHCHCHCH](g) + 2 H2(g)", "electronic energy, and free energy at 200, 300 and 400 °C with each gas at 1 bar, in eV": {"rev-vdW-DF2": [1.46, -1.24, -1.72, -2.19], "r²SCAN+rVV10": [1.77, -0.93, -1.41, -1.88], "optB88-vdW": [1.3, -1.4, -1.87, -2.35], "RPBE": [0.83, -1.88, -2.35, -2.82]}, "by_other_methods": {"about": "Enthalpy at 298 K, partly from measurement. The gases and the solid's free atoms are in each method, in Gaussians, with rev-vdW-DF2's vibrations. The atoms condense by their elements' measured enthalpies of sublimation (CRC Handbook, 2000), and a compound forms from its elements in rev-vdW-DF2. It has no spin–orbit coupling, whose lowering of a heavy atom would put deposition further downhill. No rate or simulation uses it. Against the tabulated enthalpies of 12 reductions of gaseous halides and oxides by H₂, the mean absolute error was 0.46 eV (20% of the mean size) in ωB97M-V, 0.55 (23%) in ωB97M(2) and 0.35 (15%) in CCSD(T). So ωB97M-V missed our pass mark (0.5 eV and 15%). On the 26 reactions by which the slabs' methods were checked, the mean absolute error was 0.72 eV (21% of the mean size) in ωB97M-V, 0.85 (25%) in ωB97M(2) and 0.32 (9.4%) in CCSD(T). On the 3 that burn ligands, the mean absolute error was 1.68 eV (2.7% of the mean size) in ωB97M-V, 1.68 (2.7%) in ωB97M(2) and 0.32 (2.1%) in CCSD(T) (on the 1 that gave a value). No scored case had Rh or Ir.", "enthalpy_at_25_°C_eV": {"ωB97M-V": 0.65, "ωB97M(2)": 1.57}}}, "doses": [{"dose": "Mo(PhEt)2", "sum": "Mo(PhEt)2(g) → Mo(s) + 2 cyclo[C(CHCH2)CHCHCHCHCH](g) + 2 H2(g)", "steps": [{"step": "Mo(PhEt)2(g) → Mo(PhEt)2*", "rev-vdW-DF2": [-2.2, 0.0, 3.7, 3.6, 3.6], "r²SCAN+rVV10": [-2.51, 0.0, 3.7, 3.6, 3.6], "optB88-vdW": [-2.11, 0.0, 3.7, 3.6, 3.6], "RPBE": [0.21, 0.21, -3.6, -3.2, -2.9]}, {"step": "Mo(PhEt)2* → Mo(cyclo[C(CHCH3)CHCHCHCHCH])(PhEt)* + H*", "rev-vdW-DF2": [-3.53, 0.38, 10.5, 11.1, 11.5], "r²SCAN+rVV10": [-3.86, 0.4, 10.4, 10.9, 11.4], "optB88-vdW": [-3.21, 0.44, 9.9, 10.5, 11.0], "RPBE": [-2.18, 0.46, 9.7, 10.4, 10.9], "bonds_at_the_saddle": "C–H 1.47 Å", "log10_prefactor": 14.4}, {"step": "Mo(cyclo[C(CHCH3)CHCHCHCHCH])(PhEt)* → Mo(PhEt)* + cyclo[C(CHCH3)CHCHCHCHCH]*", "rev-vdW-DF2": [-0.51, 0.75, 4.5, 6.1, 7.2], "r²SCAN+rVV10": [-0.55, 0.85, 3.5, 5.2, 6.5], "optB88-vdW": [-0.59, 0.53, 6.9, 8.1, 8.9], "RPBE": [-0.69, 0.08, 11.6, 12.0, 12.2], "bonds_at_the_saddle": "Mo–C 2.95 Å", "log10_prefactor": 12.7}, {"step": "Mo(PhEt)* → Mo(cyclo[C(CHCH3)CHCHCHCHCH])* + H*", "rev-vdW-DF2": [-0.53, 0.46, 9.0, 9.6, 10.1], "r²SCAN+rVV10": [-0.67, 0.41, 9.6, 10.1, 10.5], "optB88-vdW": [-0.4, 0.55, 8.1, 8.9, 9.4], "RPBE": [-0.12, 0.72, 6.2, 7.3, 8.1], "bonds_at_the_saddle": "C–H 1.44 Å", "log10_prefactor": 13.7}, {"step": "Mo(cyclo[C(CHCH3)CHCHCHCHCH])* → Mo* + cyclo[C(CHCH3)CHCHCHCHCH]*", "rev-vdW-DF2": [-0.16, 0.58, 7.0, 8.1, 8.9], "r²SCAN+rVV10": [-0.16, 0.63, 6.5, 7.7, 8.5], "optB88-vdW": [-0.22, 0.49, 8.0, 8.9, 9.6], "RPBE": [-0.3, 0.49, 8.0, 8.9, 9.6], "bonds_at_the_saddle": "Mo–C 2.98 Å", "log10_prefactor": 13.2}, {"step": "cyclo[C(CHCH3)CHCHCHCHCH]* → cyclo[C(CHCH2)CHCHCHCHCH]* + H*", "times": "2", "rev-vdW-DF2": [-0.69, 0.33, 10.6, 11.0, 11.3], "r²SCAN+rVV10": [-0.75, 0.36, 10.3, 10.8, 11.1], "optB88-vdW": [-0.66, 0.39, 9.9, 10.5, 10.8], "RPBE": [-0.6, 0.41, 9.8, 10.3, 10.7], "bonds_at_the_saddle": "C–H 1.52 Å", "log10_prefactor": 13.9}, {"step": "cyclo[C(CHCH2)CHCHCHCHCH]* → cyclo[C(CHCH2)CHCHCHCHCH](g)", "times": "2", "rev-vdW-DF2": [4.04, 4.04, -23.9, -16.2, -10.9], "r²SCAN+rVV10": [4.48, 4.48, -28.6, -20.2, -14.3], "optB88-vdW": [3.74, 3.74, -20.8, -13.7, -8.7], "RPBE": [1.88, 1.88, -0.9, 2.7, 5.2], "log10_prefactor": 19.3}, {"step": "2 H* → H2*, with no saddle by assumption", "times": "2", "note": "Many starts of H2* fell apart as they relaxed on the learned potential PET-MAD, so the simulation lets it split and rejoin with no saddle, beside any path that has one. DFT didn't test that.", "reaction_energy_eV": {"rev-vdW-DF2": 1.01, "r²SCAN+rVV10": 1.13, "optB88-vdW": 0.99, "RPBE": 0.95}}, {"step": "H2* → H2(g)", "times": "2", "rev-vdW-DF2": [0.4, 0.4, 10.5, 11.1, 11.6], "r²SCAN+rVV10": [0.49, 0.49, 9.5, 10.3, 10.9], "optB88-vdW": [0.35, 0.35, 11.0, 11.6, 11.9], "RPBE": [0.21, 0.21, 12.6, 12.8, 13.0], "log10_prefactor": 14.7}, {"step": "Mo* → Mo(s)", "reaction_energy_eV": {"rev-vdW-DF2": -1.12, "r²SCAN+rVV10": -1.18, "optB88-vdW": -1.03, "RPBE": -0.99}}]}]}, "competing_reactions": {"fastest_steps_of_each_reactant_and_ligand": {"Mo(PhEt)2*": [{"step": "Mo(PhEt)2* → Mo(cyclo[C(CHCH3)CHCHCHCHCH])(PhEt)* + H*", "values": "as above"}, {"step": "Mo(PhEt)2* → Mo(PhEt)* + PhEt*", "note": "Its top isn't a converged saddle, but is held where a learned potential's was.", "rev-vdW-DF2": [-3.34, 1.6, 3.4, 4.7], "r²SCAN+rVV10": [-3.56, 1.04, 2.1, 3.8, 5.1], "optB88-vdW": [-3.21, 1.09, 1.4, 3.3, 4.6], "RPBE": [-2.56, 1.12, 1.1, 3.1, 4.4], "log10_prefactor": 12.9}, {"step": "Mo(PhEt)2* → Mo(PhEt)2(g)", "rev-vdW-DF2": [2.2, 2.2, -5.5, -1.3, 1.5], "r²SCAN+rVV10": [2.51, 2.51, -8.9, -4.1, -0.8], "optB88-vdW": [2.11, 2.11, -4.5, -0.5, 2.2], "RPBE": [-0.21, 0.0, 13.0, 13.1, 13.1], "log10_prefactor": 18.0}], "H2*": [{"step": "H2* → 2 H*", "rev-vdW-DF2": [-1.01, 0.07, 12.9, 12.9, 13.0], "r²SCAN+rVV10": [-1.13, 0.05, 13.0, 13.1, 13.1], "optB88-vdW": [-0.99, 0.09, 12.7, 12.8, 12.8], "RPBE": [-0.95, 0.07, 12.9, 12.9, 12.9], "bonds_at_the_saddle": "H–H 1.02 Å", "log10_prefactor": 13.5}, {"step": "H2* → H2(g)", "values": "as above"}], "PhEt*": [{"step": "PhEt* → cyclo[C(CHCH3)CHCHCHCHCH]* + H*", "rev-vdW-DF2": [-0.7, 0.19, 11.7, 11.8, 12.0], "r²SCAN+rVV10": [-0.85, 0.17, 11.9, 12.0, 12.1], "optB88-vdW": [-0.59, 0.24, 11.2, 11.4, 11.6], "RPBE": [-0.3, 0.37, 9.7, 10.3, 10.6], "bonds_at_the_saddle": "C–H 1.47 Å", "log10_prefactor": 13.5}, {"step": "PhEt* → PhEt(g)", "rev-vdW-DF2": [2.65, 2.65, -10.4, -5.4, -2.0], "r²SCAN+rVV10": [2.95, 2.95, -13.6, -8.0, -4.2], "optB88-vdW": [2.48, 2.48, -8.6, -3.9, -0.7], "RPBE": [0.8, 0.8, 9.3, 10.8, 11.9], "log10_prefactor": 17.9}]}, "the_precursor_alone": {"about": "One dose and purge of the precursor on the clean face at 400 °C, in rev-vdW-DF2's simulation.", "gases_given_off_less_taken_up_per_nm2": {"H2(g)": 9.1, "Mo(PhEt)2(g)": -0.94, "cyclo[C(CCH)CHCHCHCHCH](g)": 0.095}, "left_on_each_nm2": {"C2*": 6.7, "C*": 0.86}, "one_of_its_routes": "Mo(PhEt)2(g) → Mo(s) + 10 H2(g) + 8 C2*", "steps": [{"step": "Mo(PhEt)2(g) → Mo(PhEt)2*", "values": "as above"}, {"step": "Mo(PhEt)2* → Mo(cyclo[C(CHCH3)CHCHCHCHCH])(PhEt)* + H*", "values": "as above"}, {"step": "Mo(cyclo[C(CHCH3)CHCHCHCHCH])(PhEt)* → Mo(PhEt)* + cyclo[C(CHCH3)CHCHCHCHCH]*", "values": "as above"}, {"step": "Mo(PhEt)* → Mo(cyclo[C(CHCH3)CHCHCHCHCH])* + H*", "values": "as above"}, {"step": "Mo(cyclo[C(CHCH3)CHCHCHCHCH])* → Mo* + cyclo[C(CHCH3)CHCHCHCHCH]*", "values": "as above"}, {"step": "cyclo[C(CHCH3)CHCHCHCHCH]* → cyclo[C(CHCH2)CHCHCHCHCH]* + H*", "times": "2", "values": "as above"}, {"step": "cyclo[C(CHCH2)CHCHCHCHCH]* → cyclo[C(CHCH)CHCHCHCHCH]* + H*", "times": "2", "rev-vdW-DF2": [-0.29, 0.62, 7.9, 8.8, 9.5], "r²SCAN+rVV10": [-0.33, 0.67, 7.3, 8.4, 9.1], "optB88-vdW": [-0.23, 0.65, 7.5, 8.5, 9.3], "RPBE": [-0.22, 0.66, 7.4, 8.5, 9.2], "bonds_at_the_saddle": "C–H 1.67 Å", "log10_prefactor": 14.3}, {"step": "cyclo[C(CHCH)CHCHCHCHCH]* → cyclo[C(CCH)CHCHCHCHCH]* + H*", "times": "2", "rev-vdW-DF2": [-0.64, 0.48, 9.3, 10.0, 10.5], "r²SCAN+rVV10": [-0.74, 0.46, 9.4, 10.1, 10.6], "optB88-vdW": [-0.57, 0.56, 8.5, 9.3, 9.9], "RPBE": [-0.62, 0.51, 8.9, 9.7, 10.2], "bonds_at_the_saddle": "C–H 1.48 Å", "log10_prefactor": 14.2}, {"step": "cyclo[C(CCH)CHCHCHCHCH]* → cyclo[C(CCH)CCHCHCHCH]* + H*", "times": "2", "rev-vdW-DF2": [0.17, 1.01, 3.8, 5.4, 6.6], "r²SCAN+rVV10": [0.15, 1.07, 3.1, 4.9, 6.1], "optB88-vdW": [0.18, 1.07, 3.1, 4.9, 6.1], "RPBE": [0.2, 1.06, 3.2, 4.9, 6.2], "bonds_at_the_saddle": "C–H 1.57 Å", "log10_prefactor": 14.3}, {"step": "cyclo[C(CCH)CCHCHCHCH]* → cyclo[C(C)CCHCHCHCH]* + CH*", "times": "2", "rev-vdW-DF2": [-0.04, 1.12, 1.8, 3.8, 5.2], "r²SCAN+rVV10": [-0.11, 1.16, 1.3, 3.4, 4.8], "optB88-vdW": [-0.08, 1.12, 1.8, 3.8, 5.2], "RPBE": [-0.06, 1.15, 1.5, 3.5, 5.0], "bonds_at_the_saddle": "C–C 2.04 Å", "log10_prefactor": 13.6}, {"step": "cyclo[C(C)CCHCHCHCH]* → CCHCHCHCHCC*", "times": "2", "rev-vdW-DF2": [-0.69, 0.92, 3.9, 5.6, 6.7], "r²SCAN+rVV10": [-0.86, 0.89, 4.2, 5.8, 6.9], "optB88-vdW": [-0.68, 0.97, 3.3, 5.1, 6.3], "RPBE": [-0.73, 0.92, 3.9, 5.5, 6.7], "bonds_at_the_saddle": "C–C 1.89 Å", "log10_prefactor": 13.6}, {"step": "CCHCHCHCHCC* → CCHCHCCHCC* + H*", "times": "2", "rev-vdW-DF2": [-0.28, 0.6, 8.3, 9.2, 9.9], "r²SCAN+rVV10": [-0.36, 0.61, 8.2, 9.1, 9.8], "optB88-vdW": [-0.27, 0.66, 7.6, 8.6, 9.4], "RPBE": [-0.26, 0.65, 7.7, 8.8, 9.5], "bonds_at_the_saddle": "C–H 1.61 Å", "log10_prefactor": 14.4}, {"step": "CCHCHCCHCC* → CHCCHCC* + CHC*", "times": "2", "rev-vdW-DF2": [-0.62, 0.95, 4.0, 5.6, 6.7], "r²SCAN+rVV10": [-0.67, 0.96, 3.9, 5.5, 6.6], "optB88-vdW": [-0.53, 1.09, 2.5, 4.4, 5.7], "RPBE": [-0.6, 1.09, 2.5, 4.3, 5.6], "bonds_at_the_saddle": "C–C 1.80 Å", "log10_prefactor": 13.9}, {"step": "CHCCHCC* → CHCCH* + C2*", "times": "2", "rev-vdW-DF2": [-0.47, 0.92, 3.7, 5.3, 6.5], "r²SCAN+rVV10": [-0.61, 0.87, 4.2, 5.7, 6.8], "optB88-vdW": [-0.46, 0.97, 3.2, 4.9, 6.1], "RPBE": [-0.43, 1.02, 2.7, 4.5, 5.7], "bonds_at_the_saddle": "C–C 2.06 Å", "log10_prefactor": 13.4}, {"step": "CHCCH* → CHC* + CH*", "times": "2", "rev-vdW-DF2": [-0.78, 0.51, 7.9, 8.9, 9.5], "r²SCAN+rVV10": [-0.92, 0.51, 8.0, 8.9, 9.6], "optB88-vdW": [-0.83, 0.51, 8.0, 9.0, 9.6], "RPBE": [-0.83, 0.5, 8.1, 9.0, 9.6], "bonds_at_the_saddle": "C–C 1.96 Å", "log10_prefactor": 13.4}, {"step": "CHC* → C2* + H*", "times": "4", "rev-vdW-DF2": [-0.15, 1.0, 3.8, 5.5, 6.6], "r²SCAN+rVV10": [-0.21, 1.02, 3.6, 5.3, 6.5], "optB88-vdW": [-0.14, 1.05, 3.3, 5.1, 6.3], "RPBE": [-0.1, 1.05, 3.3, 5.0, 6.3], "bonds_at_the_saddle": "C–H 1.39 Å", "log10_prefactor": 14.3}, {"step": "CH* → C* + H*", "times": "4", "rev-vdW-DF2": [-0.01, 1.11, 2.3, 4.2, 5.5], "r²SCAN+rVV10": [-0.03, 1.18, 1.5, 3.5, 4.9], "optB88-vdW": [0.04, 1.17, 1.6, 3.6, 5.0], "RPBE": [0.16, 1.24, 0.9, 3.0, 4.5], "bonds_at_the_saddle": "C–H 1.53 Å", "log10_prefactor": 13.9}, {"step": "2 C* → C2*", "times": "2", "rev-vdW-DF2": [-0.13, 1.65, -4.3, -1.3, 0.9], "r²SCAN+rVV10": [-0.1, 1.72, -5.0, -1.9, 0.4], "optB88-vdW": [-0.21, 1.57, -3.5, -0.6, 1.4], "RPBE": [-0.35, 1.39, -1.5, 1.1, 2.8], "bonds_at_the_saddle": "C–C 2.06 Å", "log10_prefactor": 13.2}, {"step": "2 H* → H2*, with no saddle by assumption", "times": "10", "values": "as above"}, {"step": "H2* → H2(g)", "times": "10", "values": "as above"}, {"step": "Mo* → Mo(s)", "values": "as above"}]}, "by_thermodynamics": {"about": "Each reactant's most favourable overall reaction by itself or with the film, whatever its rate, among the calculated solids and this network's gases, by rev-vdW-DF2's free energy at 300 °C.", "Mo(PhEt)2": {"reaction": "31 Mo(s) + Mo(PhEt)2(g) → 16 Mo2C(s) + 10 H2(g)", "electronic energy, and free energy at 200, 300 and 400 °C with each gas at 1 bar, in eV": {"rev-vdW-DF2": [-8.81, -16.41, -17.45, -18.54], "r²SCAN+rVV10": [-7.02, -14.62, -15.66, -16.75], "optB88-vdW": [-8.04, -15.63, -16.67, -17.76], "RPBE": [-4.61, -12.21, -13.25, -14.34]}, "agreement": "The functionals agree on the sign at 300 °C, where they differ by up to 4.20 eV, or 27% of its mean size."}, "H2": "none"}, "decomposition_in_the_gas": {"method": "Single points in Gaussian bases in our DFT code, on PBE0-D3(BJ) structures, for the single steps that a search with the learned potential OrbMol-v2 found likeliest. Saddles have transition-state theory's rates, and bonds that break without one a ceiling, from rejoining at every collision. The rates are for 10 Pa of the vapour in 100 Pa of N2, and are forward ones alone, so less is lost where the products rejoin. Surfaces, chains and routes of several steps aren't counted, and can be far faster. Against 5 measured rates of silanes' and aluminium alkyls' eliminations at high pressure, the rates were off by a mean factor of 18.1 in ωB97M-V, 19.8 in PBE0-D3(BJ) and 86.0 in r²SCAN-D4. As free-energy barriers, in ωB97M-V, 8 differences between them of over 0.2 eV (0.68 on average) were 29% off, and 100% had the right sign. So ωB97M-V missed our pass mark (tenfold, with differences under 50% off and 85% right in sign). No transition metal's rate was checked, nor the slowing at low pressure. These rates aren't in the simulation.", "Mo(PhEt)2": {"fastest_at_400_°C": "Mo(PhEt)2 → Mo(cyclo[C(CH2)CHCHCHCHCH])(PhEt) + CH3", "log10 of a ceiling on the calculated channels' forward rate per second at 200, 300 and 400 °C": {"ωB97M-V": [-14.9, -8.8, -4.5], "PBE0-D3(BJ)": [-14.3, -8.4, -4.2], "r²SCAN-D4": [-11.4, -6.0, -2.1], "ωB97M(2)": [-17.5, -11.0, -6.4]}}, "H2": {"fastest_at_400_°C": "H2 → 2 H", "log10 of a ceiling on the calculated channels' forward rate per second at 200, 300 and 400 °C": {"ωB97M-V": [-39.8, -31.6, -25.8], "PBE0-D3(BJ)": [-38.0, -30.1, -24.5], "r²SCAN-D4": [-39.4, -31.3, -25.6], "ωB97M(2)": [-39.8, -31.6, -25.8], "CCSD(T)": [-40.2, -31.9, -26.1]}}}}, "simulated_growth": {"about": "Simulated every 25 °C. Growth is the metal's atoms a nm² in the last cycle, and counts from 0.15. It's unlimited, as in chemical vapour deposition, if it's over 30 or if a dose of the precursor by itself still deposits over a quarter as much after 200 to 1,900 s of it, on the shared steps, which lack any traps or routes that this cycle's add. That deposit may then still be changing, by tenfold or more. What one reactant deposits otherwise is named at about that share, and etching is a net loss of the metal. Such rates assume an endless supply of gas. Self-limited growth needn't be saturated, since the cycle may clear the residues that stop a reactant by itself. A window is where growth is self-limited, the metal's share of the deposit is within 9 at.% of the film's, the precursor doesn't go on depositing with its residues, and no foreign solid is named. One is named only if it's favoured at the end of every dose (in unlimited growth, of the precursor's), among the elements and the incomplete set of compounds, nearly all binary, that were calculated. The face also has to hold over one atom a nm² of each of its foreign elements, even if only in whole ligands, so a solid may be favoured within a window too. Of several, the one that gains most for each of its atoms is named, though another may be more stable. All four functionals put every checked deposition from a halide, a carbonyl or RuO4 too far uphill, by about half of its enthalpy's mean size, so a lack of growth, or etching, may be false even where they agree.", "doubt": "The precursor's carbon has no sink in the model's main runs, so any that stays shuts the face, and limits the growth by assumption. A lack of deposition by the precursor alone, or a window's upper end, is therefore no sign that it's stable. In the other limit, if its carbon can also become graphite with no barrier, which may be too easy, the precursor alone first goes on depositing at 200 °C in rev-vdW-DF2. Only bare C atoms and chains become graphite, so any other fragments can jam the face, and delay that by over 100 K.", "rev-vdW-DF2": {"outcomes": {"50 to 600 °C": "no growth of Mo, with solid MoC favoured", "625 °C": "self-limited growth, with solid MoC favoured", "650 °C": "self-limited growth, with solid MoC favoured; the precursor by itself deposits more if its residues can form MoC"}, "°C": [100, 150, 200, 250, 300, 350, 400], "Mo in a cycle": [0, 0, 0, 0, 0, 0, 0.0061], "Mo from the precursor alone, with no sink for its carbon": [0, 0, 0, 0, 0, 0, 0], "Mo from the precursor alone, if its residues can form solids, and its carbon graphite, with no barrier": [0, 0, 0.9, 5.1, 77, 740, 2900], "C left in broken ligands by its first dose": [19, 19, 19, 18, 14, 14, 14], "at_400_°C_where_the_cycles_give_no_growth": {"left_on_each_nm2": {"C2*": 6.2, "C*": 1.4}, "most_limiting_step": "CH2CH* + H* → C2H4*, in the dose and purge of H2. Its barrier on the bare face is 0.91 eV. Made ten times faster both ways, it raises the growth a few cycles later from 0.0061 to 0.037, the most of 22 tried that pile up no residue. Over the last 20 of 200 more cycles the mean growth is 0.037 with that haste, and 0.0061 without."}}, "r²SCAN+rVV10": {"outcomes": {"50 to 650 °C": "no growth of Mo, with solid MoC favoured"}, "°C": [100, 150, 200, 250, 300, 350, 400], "Mo in a cycle": [0, 0, 0, 0, 0, 0.0094, 0.013], "Mo from the precursor alone, with no sink for its carbon": [0, 0, 0, 0, 0, 0, 0], "Mo from the precursor alone, if its residues can form solids, and its carbon graphite, with no barrier": [0, 0, 0.012, 1.3, 8.1, 100, 700], "C left in broken ligands by its first dose": [20, 20, 20, 20, 18, 14, 14], "at_400_°C_where_the_cycles_give_no_growth": {"left_on_each_nm2": {"C2*": 6.6, "C*": 0.72}, "most_limiting_step": "CH2CH* + H* → C2H4*, in the dose and purge of H2. Its barrier on the bare face is 0.99 eV. Made ten times faster both ways, it raises the growth a few cycles later from 0.013 to 0.059, the most of 19 tried that pile up no residue. Over the last 20 of 200 more cycles the mean growth is 0.059 with that haste, and 0.013 without."}}, "optB88-vdW": {"outcomes": {"50 to 300 °C": "no growth of Mo, with solid MoC favoured", "325 to 550 °C": "no growth of Mo, with solid C favoured", "575 to 600 °C": "no growth of Mo, with solid MoC favoured", "625 to 650 °C": "self-limited growth, with solid MoC favoured; the precursor by itself deposits more if its residues can form MoC"}, "°C": [100, 150, 200, 250, 300, 350, 400], "Mo in a cycle": [0, 0, 0, 0, 0, 0.008, 0.019], "Mo from the precursor alone, with no sink for its carbon": [0, 0, 0, 0, 0, 0, 0], "Mo from the precursor alone, if its residues can form solids, and its carbon graphite, with no barrier": [0, 0, 1.1, 6.1, 95, 870, 2900], "C left in broken ligands by its first dose": [19, 19, 19, 16, 14, 14, 14], "at_400_°C_where_the_cycles_give_no_growth": {"left_on_each_nm2": {"C2*": 5.8, "C*": 1.7}, "most_limiting_step": "CH2CH* + H* → C2H4*, in the dose and purge of H2. Its barrier on the bare face is 0.92 eV. Made ten times faster both ways, it raises the growth a few cycles later from 0.019 to 0.038, the most of 20 tried that pile up no residue. Over the last 20 of 200 more cycles the mean growth is 0.038 with that haste, and 0.019 without."}}, "RPBE": {"outcomes": {"50 to 600 °C": "no growth of Mo", "625 to 650 °C": "no growth of Mo, with solid Mo2C favoured"}, "°C": [100, 150, 200, 250, 300, 350, 400], "Mo in a cycle": [0, 0, 0, 0, 0, 0, 0], "Mo from the precursor alone, with no sink for its carbon": [0, 0, 0, 0, 0, 0, 0], "Mo from the precursor alone, if its residues can form solids, and its carbon graphite, with no barrier": [0, 0, 0, 0, 0, 0, 0], "C left in broken ligands by its first dose": [0, 0, 0, 0, 0, 0, 0], "at_400_°C_where_the_cycles_give_no_growth": {"left_on_each_nm2": {"C*": 0.074, "C2*": 0.054}, "most_limiting_step": "Mo(PhEt)2* → Mo(cyclo[C(CHCH3)CHCHCHCHCH])(PhEt)* + H*, in the dose and purge of Mo(PhEt)2. Its barrier on the bare face is 0.46 eV. Made ten times faster both ways, it raises the growth a few cycles later from 0.0002 to 0.0018, the most of 18 tried that pile up no residue. Over the last 20 of 200 more cycles the mean growth is 0.00096 with that haste, and 0.00017 without."}}, "rev-vdW-DF2, if every adsorbate crowds every other": {"50 °C": "no growth of Mo, with solid Mo2C favoured", "75 to 575 °C": "no growth of Mo, with solid MoC favoured", "600 °C": "no growth of Mo, with solid MoC favoured; the precursor by itself deposits more if its residues can form MoC", "625 to 650 °C": "self-limited growth, with solid MoC favoured; the precursor by itself deposits more if its residues can form MoC"}}, "one_simulated_cycle": {"about": "Cycle 6 of rev-vdW-DF2's simulation at 625 °C, on each nm². Only the largest amounts are given.", "doses": [{"dose": "Mo(PhEt)2", "gases_given_off_less_taken_up": {"H2(g)": 0.4, "cyclo[C(CHCH2)CHCHCHCHCH](g)": 0.23, "Mo(PhEt)2(g)": -0.16, "PhEt(g)": 0.046}, "left_after_its_purge": {"C2*": 5.7, "C*": 2.2}}, {"dose": "H2", "gases_given_off_less_taken_up": {"H2(g)": -0.15, "C2H2(g)": 0.12, "C2H4(g)": 0.011, "CH3(g)": 0.0052}, "left_after_its_purge": {"C2*": 5.5, "C*": 2.3}}]}, "simulated_window_up_to_400_°C": {"rev-vdW-DF2": "none", "r²SCAN+rVV10": "none", "optB88-vdW": "none", "RPBE": "none", "agreement": "No functional has one.", "rev-vdW-DF2, if every adsorbate crowds every other": "none"}}